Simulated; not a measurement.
{"formula": "Zr3NbFe4", "space_group": "P4/mmm", "property": "orbital make-up of the electronic states", "method": {"name": "r²SCAN, with Löwdin's projections of the states", "program": "our DFT code", "known_error": "In our tests on 61 crystals, our DFT code and VASP agreed within 0.05 eV on a centre and 1 point on a share nine times in ten, but another choice of orbitals often changes a share by 10 to 60% of itself, and typically moves a centre by 0.1 eV, or by 0.3 for an early metal's d and 0.7 for a metal's p."}, "notes": ["Our DFT code projects the states on free atoms' orbitals, made orthogonal by Löwdin's method, and our own script averages over energy, so counts and shares are approximate.", "A shell's centre is the mean energy of the middle 80% of its filled states, over all its element's atoms, and its marks are the means around their 10% and 90% points. Its count includes its share of the bonds, so a formally empty shell has one too.", "Energies are from the Fermi level, and states are counted down to −12 eV, or −17 for Zr 4d and Nb 4d. A shell may have gaps between its marks, so its centre is a mean and needn't be a level. Weight in a distant band can pull a mark far out, and the centre too.", "Densities of states are of both spins, and are converged to about 5%, except beside narrow peaks and in dips. Those at the Fermi level are averaged over about 0.1 eV, so beside a steep edge they take in its tail.", "The rest of the states lies in shells that aren't named, such as most elements' outer s, or in no orbital, as between the atoms. Most metals' empty p shells aren't projected on, so their neighbours' counts and shares take in part of that weight.", "The remaining notes are on the crystal's structure and ground state.", "r²SCAN puts the magnetic metals Cr, Fe and Co too low in energy beside many of their compounds, so one that has been made can seem unstable, most of all where that element is among its competing phases.", "r²SCAN can give a metal moments that are too large, or that the real one lacks, and can choose the wrong order."], "caution": "The crystal's structure or ground state is in some doubt; see the notes after the results.", "structure": {"cell": {"a": 3.14, "c": 12.765}, "sites": [["Zr", "1a", 0, 0, 0], ["Zr", "2g", 0, 0, 0.2517], ["Nb", "1b", 0, 0, 0.5], ["Fe", "2h", 0.5, 0.5, 0.127], ["Fe", "2h", 0.5, 0.5, 0.3853]], "relaxed_in": "r²SCAN", "starting_structure": "a guess, made by putting other elements into a known structure and scaling its cell"}, "values": {"filled_shells": {"Zr 4d": {"electrons_per_atom": 3.2, "centre_eV": -2.21, "lower_mark_eV": -3.9, "upper_mark_eV": -0.7}, "Nb 4d": {"electrons_per_atom": 4.3, "centre_eV": -2.54, "lower_mark_eV": -4.2, "upper_mark_eV": -0.8}, "Fe 3d": {"electrons_per_atom": 6.9, "centre_eV": -1.78, "lower_mark_eV": -3.2, "upper_mark_eV": -0.6}}, "states_at_the_fermi_level_per_eV_per_atom": 0.55, "mean_states_per_eV_per_atom_in_ranges_from_the_fermi_level": {"−1.5 to 0 eV": 1.44, "−0.3 to 0 eV": 0.54, "0 to 0.3 eV": 0.65, "0 to 1.5 eV": 0.77}, "shares_at_the_fermi_level_percent": {"Fe 3d": 39, "Zr 4d": 27, "Nb 4d": 17, "the rest": 17}, "states_at_the_fermi_level_per_eV_per_atom_of_its_element": {"Zr 4d": 0.4, "Nb 4d": 0.74, "Fe 3d": 0.43}}, "ground_state": {"method": "r²SCAN", "program": "our DFT code", "energy_above_hull_meV_per_atom": 142, "magnetic_order": "antiferromagnetic", "kind_of_order_is_decided_in_this_method": false}, "notes_on_the_results": {"notes": ["Within 1.5 eV of the Fermi level the density of states, per eV and atom and averaged over about 0.1 eV, is highest (2.23) at −1.30 eV. Within 1.5 eV of the Fermi level it is lowest (0.53) at −0.10 eV.", "The remaining notes are on the crystal's structure and ground state.", "The magnetic order is undecided, since the lowest states are too close to rank with confidence.", "In its magnetic order, a distortion strains the crystal by up to 1.0%, which is averaged out in the structure that is given."]}, "run_times": {"this_property": ["Our DFT code, r²SCAN single point with density of states (16 atoms, 198 k-points, 1,386-point k-mesh for the density of states, spin-polarised): 65 s on 16 vCPUs (AMD EPYC)."]}}